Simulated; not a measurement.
{"step": "Sc(Me-amd)3* + H* → Sc(Me-amd)2* + HMe-amd*", "covered_by": "H*, 14 in the cell, or 6.9 a nm²", "abbreviations": {"HMe-amd": "N,N'-dimethylacetamidine, C4H10N2", "Me-amd": "N,N'-dimethylacetamidinate, C4H9N2"}, "face": "Al₃Sc(111)", "about": "Part of a network of reactions for the thermal atomic layer deposition of Al3Sc on itself. The slab was cut from the crystal at rev-vdW-DF2's lattice (a = 4.094 Å), and is 7.3 Å thick, with its lowest 50% of atoms held and Al and Sc outermost. In rev-vdW-DF2 it had the lowest surface energy of 9 endings of 5 low-index faces that aren't polar, each in its smallest cell, at chemical potentials midway between those of the film's equilibria with its two neighbouring solids. In rev-vdW-DF2's tests of this slab with Cl, CO and an adatom, a finer k-mesh than the energies' moved an energy of adsorption by up to 0.03 eV (2.3%), a wider cell (where the site was the same) by 0.04 eV (2.8%), and more held layers by 0.11 eV (7.6%), where the percentages are of those energies' mean size.", "method": "Plane-wave PAW DFT in our DFT code. rev-vdW-DF2 made the structures and vibrations, from starts that learned potentials proposed, and r²SCAN+rVV10, optB88-vdW and RPBE are single points on those structures. optB88-vdW is close kin to rev-vdW-DF2, so their agreement shows little. RPBE has no dispersion, so it binds large fragments too weakly, to the slab and to each other. A star marks what is adsorbed. Energies are electronic, with no zero-point energy unless they say so. PET-MAD ran with D3 dispersion. The slab is Al84Sc28, with its lowest 56 atoms held, in a cell of 2.03 nm² by 27.5 Å, with a dipole correction. Its k-mesh is 2×2 shifted for structures and 2×2 shifted for energies, which are extrapolated from a Gaussian smearing of 0.2 eV. Each energy had a search for lower electronic states. rev-vdW-DF2's also tested for a magnet, and the other methods have spin only where it found one. In a bond or a structure the slab's atoms are marked (s) and the layer's (l), and z is from the slab's highest atom under the layer alone. Atoms count as bonded within 1.22 times the sum of their covalent radii plus 0.1 Å, and hollows of different stacking aren't told apart. Wavenumbers are with the slab held still, so by the reduced mass the stretch of a bond to one of its atoms is too low, by up to about half where that atom is much the lighter. The layer is held still too, so the stretch of a heavy atom's bond to one of its light atoms can be several times too low. The layer's copies are spectators, and whatever the equation names is added to them. Every structure has that same count, which stay whole on the slab but are arranged anew, and its energy is taken against the layer alone, as its own search arranged it, which needn't be the lowest way. What is added can squeeze the spectators into the rest of a small cell, which can cost more than on a wide face at this coverage. Only a metal atom that is added, bare or in a complex, may bond to spectators, and not if one of its ligands is their like. Any other bond to one counts as another species, and so as another step. Whether such a layer would form, or last at a process's temperature, isn't tested here. Each reactant and product is at its lowest found, in a cell of its own with the whole layer. But Sc(Me-amd)3* was sought by landing the free molecule, so a lower form may lie behind a barrier. A path may pass through such a form, and the values still count from the given one.", "the_layer_alone_in_rev-vdW-DF2": {"copies_by_their_bonds": {"H to 2 Al and 1 Sc": 14}}, "search": "The learned potential PET-MAD began 32 scans, tried tops in 112 further arrangements of the spectators, and refined the lowest. DFT tried 3 of its lowest paths, and a lower one may exist. Moves between sites, of the spectators too, are taken to be faster than the step.", "known_errors": ["Against 15 barriers of small molecules on Ru, Rh, Ir and NiAl, derived from measurements (three are those of functionals that match molecular beams, one of them RPBE), the mean absolute error was 0.41 eV (46% of the mean size) in rev-vdW-DF2, 0.50 (55%) in r²SCAN+rVV10, 0.35 (39%) in optB88-vdW and 0.16 (18%) in RPBE. On average rev-vdW-DF2 put the 7 from the gas 0.56 eV (77%) too low, the 5 splittings on the surface 0.29 eV (31%) too low and the 3 recombinations 0.28 eV (22%) too high. In rev-vdW-DF2, 29 differences between them of over 0.2 eV (0.87 on average) were 58% off, and 86% had the right sign. So rev-vdW-DF2 missed our pass mark (0.2 eV and 25%, with differences under 50% off and 85% right in sign). RPBE met it. Trends between faces are barely tested. No measured case had a halogen, a precursor or a large ligand, or was on Mo or a silicide.", "In all 26 whole reactions that were checked against tabulated enthalpies (of metal halides, carbonyls and RuO₄), all four methods put the way from the gaseous precursor to the film too far uphill, by a mean 1.6 to 1.9 eV a molecule (47% to 57% of the mean size). Their spread doesn't show this error, and how it's shared among the steps is unknown.", "That check is of clean faces. Among spectators only two values were checked, water's binding among O on Ru and CO's barrier to burning among O on Rh (with 0.44 of a layer, against the measured 0.5), and the mean absolute error was 0.18 eV (20% of the mean size) in rev-vdW-DF2, 0.33 (37%) in r²SCAN+rVV10, 0.18 (21%) in optB88-vdW and 0.27 (30%) in RPBE. These are too few for a pass.", "A lower arrangement may exist. A fragment that is no step's reactant has seldom had such a start.", "Of 161 random states and tops on covered faces, a search twice as long from another seed found one lower by over 0.1 eV for 29 (18%), by 1.12 eV at most, and only a higher one for 25. It found one for 1 of the 2 that had none.", "In 14 random cases with no spin in the narrower cells, VASP's r²SCAN+rVV10 gave the saddles' heights over their two ends within 0.008 eV of this program's on average (1.0% of their mean size), and 0.04 eV at worst."], "outcome": "On the lowest proposed path DFT couldn't converge this step's saddle, so the barrier is only an estimate, which may be too high or too low. The top is no stationary point: DFT relaxed it with its reacting coordinates held where PET-MAD's path was highest, and with springs on any other bond within the adsorbate that was about to part. Its distances from the slab were held too, as a first relaxation slid away from that point or was otherwise unsound. ", "top_above_the_reactants_eV": {"clean": {"rev-vdW-DF2": 1.28, "r²SCAN+rVV10": 1.37, "optB88-vdW": 1.36, "RPBE": 1.25}}, "in_rev-vdW-DF2": {"apart": {"Sc(Me-amd)3*": "Sc to 3 Al; N to 1 Sc (×2); N to 1 Al (×2)", "H*": "H to 2 Al and 1 Sc"}, "at_the_top": {"bonds_to_the_slab_Å": {"Sc1–Al(s)": [2.79, 3.06, 3.38], "Sc1–Sc(s)": [3.56], "N21–Al(s)": [2.0], "N27–Sc(s)": [2.42], "N36–Sc(s)": [2.49], "N42–Al(s)": [2.21], "H47–Al(s)": [1.97], "H47–Sc(s)": [2.05]}, "own_bonds_Å": {"Sc1–N6": 2.18, "C2–N6": 1.45, "Sc1–C7": 2.59, "N6–C7": 1.33, "C7–C8": 1.5, "Sc1–N12": 2.18, "C7–N12": 1.35, "N12–C13": 1.45, "C17–N21": 1.47, "N21–C22": 1.33, "C22–C23": 1.5, "C22–N27": 1.35, "N27–C28": 1.47, "Sc1–N36": 2.31, "C32–N36": 1.46, "Sc1–C37": 2.58, "N36–C37": 1.34, "C37–C38": 1.5, "Sc1–N42": 2.22, "C37–N42": 1.36, "N42–C43": 1.46}, "bader_charge_e": -0.86, "bader_charges_e": {"Sc1": 1.7, "C2": 0.35, "N6": -1.21, "C7": 0.96, "C8": 0.0, "N12": -1.19, "C13": 0.36, "C17": 0.32, "N21": -1.33, "C22": 0.99, "C23": 0.02, "N27": -1.11, "C28": 0.32, "C32": 0.32, "N36": -1.22, "C37": 0.92, "C38": 0.01, "N42": -1.33, "C43": 0.32}, "work_function_eV": {"the_layer_alone": 4.2, "with_it": 2.62}, "wavenumbers_cm-1": "1061i 35 45 52 63 64 72 75 84 87 92 106 109 114 120 128 142 150 156 173 181 186 190 197 206 213 223 230 237 253 256 261 271 278 282 312 332 339 343 355 356 364 443 499 509 530 543 548 558 564 572 580 758 776 788 805 929 937 950 991 992 1003 1019 1023 1046 1068 1077 1079 1083 1088 1089 1090 1096 1108 1124 1126 1130 1131 1142 1193 1223 1336 1338 1341 1345 1354 1366 1367 1375 1391 1396 1398 1405 1406 1414 1416 1418 1423 1427 1431 1433 1434 1436 1442 1444 1446 1447 1450 1453 1458 1461 1464 1501 1507 2865 2876 2882 2887 2906 2909 2916 2919 2921 2931 2936 2942 2949 2958 2969 2976 2979 2986 2996 3003 3005 3006 3010 3029 3050 3064 3078", "to_the_nearest_spectators_Å": ["H44–H(l) 2.55", "C32–H(l) 2.72", "H18–H(l) 2.83"]}}, "notes": ["Sc(Me-amd)3* is bound differently on the clean face (Sc to 3 Al and 1 Sc; N to 1 Sc (×2); N to 1 Al), so the two faces' values are of unlike states.", "Some of the clean face's values are from a cell of another width."], "doubts": ["Some of these results are doubtful; see the notes after them."], "notes_on_the_results": {"doubts": ["On the clean face, past the top the new bond has formed, but the products are still joined. DFT didn't follow the rest of the way, so the barrier may be too low."]}, "run_times": ["a search for a fragment's layers with the learned potential PET-MAD (160 atoms): 3,886 s on 16 vCPUs (AMD EPYC).", "anneals by molecular dynamics, and relaxations with a learned potential, and not DFT (126 atoms): 134 s on one shared H100.", "relaxations with a learned potential, and not DFT (126 atoms): 1 s on one shared H100.", "rev-vdW-DF2 relaxation of a slab in our DFT code, 5 runs (126 atoms): 63 to 273 s each on 16 vCPUs (AMD EPYC, Intel Xeon).", "rev-vdW-DF2 single point on a slab in our DFT code, with a search for lower electronic states, 4 runs (126 to 173 atoms): 46 to 339 s each on 16 vCPUs (AMD EPYC, Intel Xeon).", "a search for a fragment's poses with the learned potential PET-MAD (158 atoms): 4,463 s on 16 vCPUs (AMD EPYC).", "a search for a step's saddles with the learned potential PET-MAD, 2 runs (159 to 173 atoms): 3,513 to 7,558 s each on 16 vCPUs (AMD EPYC, Intel Xeon).", "a search for a fragment's poses among spectators with the learned potential PET-MAD (172 atoms): 2,567 s on 16 vCPUs (AMD EPYC).", "rev-vdW-DF2 search for a saddle and its ends in our DFT code, with the learned potential PET-MAD choosing the steps, 2 runs (173 atoms): 8,833 to 12,743 s each on 16 vCPUs (Intel Xeon).", "r²SCAN+rVV10 single point on a slab in our DFT code, with a search for lower electronic states, 2 runs (126 to 173 atoms): 152 to 233 s each on 16 vCPUs (AMD EPYC, Intel Xeon).", "optB88-vdW single point on a slab in our DFT code, with a search for lower electronic states, 2 runs (126 to 173 atoms): 50 to 114 s each on 16 vCPUs (Intel Xeon).", "RPBE single point on a slab in our DFT code, with a search for lower electronic states, 2 runs (126 to 173 atoms): 40 to 50 s each on 16 vCPUs (AMD EPYC).", "rev-vdW-DF2 relaxation of a held top in our DFT code, with the learned potential PET-MAD choosing the steps, 2 runs (173 atoms): 163 to 260 s each on 16 vCPUs (AMD EPYC, Intel Xeon).", "rev-vdW-DF2 force constants of an adsorbate by finite differences in our DFT code, 8 runs (173 atoms): 933 to 2,237 s each on 16 vCPUs (AMD EPYC, Intel Xeon)."]}